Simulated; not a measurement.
{"formula": "BAs", "space_group": "P6_3mc", "property": "piezoelectric response", "method": {"name": "r²SCAN, from the Berry phases and stresses of strained cells, the Born charges and the vibrations at Γ, at 0 K", "program": "dft", "known_error": "In our tests of r²SCAN on three crystals like wurtzite, d₃₃ was 2 to 20% from the measured one, and a soft crystal's coefficients, or those whose electrons' and atoms' parts largely cancel, can be much further off."}, "notes": ["The coefficients are the independent ones of one domain, in Voigt's notation, with x along a and y in the plane of a and b. e is for a held strain, and d for a free crystal. Both change sign in the inverted crystal.", "The remaining notes are on the crystal's structure and ground state.", "The gap in r²SCAN is typically 20 to 30% too narrow, by our tests."], "caution": "Some of these results are doubtful; see the notes after them.", "values": {"largest_longitudinal_e_C_per_m2": 0.36, "largest_longitudinal_d_pC_per_N": 1.0, "largest_shear_d_pC_per_N": 1.3, "size_of_hydrostatic_d_pC_per_N": 0.0, "largest_longitudinal_g_mV_m_per_N": 11.3, "largest_thickness_coupling_k2_percent": 0.4, "largest_shear_thickness_coupling_k2_percent": 0.3, "largest_clamped_film_e31f_C_per_m2": 0.21, "largest_harvesting_figure_GPa": 0.57, "e_C_per_m2": {"e15": 0.12, "e31": 0.17, "e33": -0.36}, "d_pC_per_N": {"d15": 1.0, "d31": 0.5, "d33": -1.0}, "elastic_constants_GPa": {"C11": 345, "C12": 53.9, "C13": 21.3, "C33": 389, "C44": 116}}, "structure": {"cell": {"a": 3.366, "c": 5.574}, "sites": [["B", "2b", "1/3", "2/3", 0], ["As", "2b", "1/3", "2/3", 0.3742]], "relaxed_in": "r²SCAN", "starting_structure": "a calculated one from the Alexandria database"}, "ground_state": {"method": "r²SCAN", "program": "dft", "energy_above_hull_meV_per_atom": 30, "magnetic_order": "none"}, "notes_on_the_results": {"notes": ["The longitudinal e is largest in size along c, at −0.36 C/m². Of that, −0.27 comes from the electrons with the atoms held, and −0.09 from the atoms' shifts, which follow the vibration at 690 cm⁻¹ (87% B and 13% As, by kinetic energy).", "A plate's most nearly longitudinal thickness vibration has a coupling k² of up to 0.4%, with the plate's normal along c. Along it, the static permittivity with the cell held is 9.6, and the stiffness against stretching is 389 GPa. A shear thickness vibration's k² is up to 0.3%, with the normal along any direction 35° from c. Its motion is along (x, y, z) = (0.91, 0.00, −0.42) if the normal lies between x and z, with an e of 0.21 C/m² in size and a stiffness at zero field of 161 GPa. The static permittivity along that normal is 9.4.", "In a film that its substrate holds in the plane, the transverse coefficient e₃₁,f, which is the charge on its faces for a stretch in the plane, is up to 0.21 C/m² in size, with the film's normal along any direction 63° from c. With that normal, e₃₁,f is −0.21 C/m² for a stretch along (x, y, z) = (−0.46, 0.00, 0.89) if the normal lies between x and z, against +0.06 for one across that. Of the −0.21, −0.12 comes from the electrons with the atoms held, and −0.09 from the atoms' shifts, to which the vibration at 696 cm⁻¹ (87% B and 13% As, by kinetic energy) gives −0.07. The harvesting figure e₃₁,f²/ε is up to 0.57 GPa, with the normal along any direction 63° from c, where the film's relative permittivity is 9.1.", "In size, the largest longitudinal d is 1.0 pC/N, along c. The largest voltage coefficient g of a plate with electrodes on its faces, which is d over the free crystal's permittivity, both along its normal, is 11.3 mV m/N, along c. The largest shear coefficient of any cut is 1.3 pC/N in size, with the field along any direction 31° from c, and the shear in a plane that contains the field. The hydrostatic coefficient, which is the polarisation that an equal pressure on all sides gives, is 0.0 pC/N in size. For a field along the polar axis, in whichever sense gives the larger result, the least of the three principal strain coefficients is −0.5 pC/N. That is no further from zero than its error of 0.8 pC/N, so its sign isn't settled.", "The remaining notes are on the crystal's structure and ground state.", "Another structure of this formula, a measured one (COD 9008833) in space group F-43m, lies 12 meV per atom below the crystal."]}, "run_times": {"this_property": ["r²SCAN DFPT Γ-point phonons, permittivity and Born charges with their ground state (4 atoms, 320 k-points, 847-point k-mesh for the density and further k-points of its own for the field's response): 34 s on 4 vCPUs (AMD EPYC).", "r²SCAN single point with Berry-phase polarisation, 5 runs (4 atoms, 320 k-points): 5 to 8 s each on 4 vCPUs (AMD EPYC), summing to 30 s.", "Together these used 4.3 vCPU-minutes."]}}